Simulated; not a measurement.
{"series": "Core levels of the products of the adsorption of Si2H6 on the hydroxylated (100) faces of Si and Ge", "what_changes": "the share of Ge", "about": "These values are gathered from the members' own records, and the series may have further members that aren't given here. A pair of members is compared in the methods that have both. The methods disagree on it if two put it in opposite orders, each by more than any stated margin, and it's otherwise too close to tell if one is within that margin. Signs are counted likewise. A percentage is null where the mean size is within the margin. Agreement between methods doesn't show that they're right.", "quantities": [{"quantity": "Si 2p3/2 binding energy from the clean face's vacuum level, in eV", "methods_and_checks": ["Plane-wave PAW DFT in VASP 6.6.1, as the difference of total energies with and without a core hole, corrected on a surface for the hole's periodic images. Each functional takes the same structure, which r²SCAN+rVV10 in our DFT code relaxed, mostly from a learned potential's proposal. Each element's binding energies are tied to one measured line, so the functionals' agreement on their size shows little, and it's their changes between members that test them. The runs have a frozen core, and on our test molecules r²SCAN's 2p shifts of Al, Si, P and S were on average 6 to 7% larger than all-electron PySCF's, by up to 0.6 eV, and some metals' were off by as large a share or more. A small shift whose initial- and final-state parts nearly cancel can be off by a larger one. A member with unlike atoms of an element gives the sort that its note names. Unless the quantity names an element, that atom can be of another element from one member to the next, as the one that binds comes first. Outside metals each face has its own zero, its vacuum level, so a change of binding energy between faces includes that of their potentials, and spectra wouldn't show it as it stands. Members can differ in their site and coverage, and their own records have the known errors."], "members": [{"member": "Si(100)-(2×1), with one OH and one H on each dimer, and every OH on the same side of the row", "note": "2p3/2 of Si in SiH3, bonded to 3 H, and to Si of the surface; its sort is unchecked against measurements", "r²SCAN": 104.59, "HSE06": 104.65, "PBEsol": 104.58}, {"member": "Si₀.₅Ge₀.₅(100), with OH on each dimer's Si and H on its Ge, on alternate sides of the row", "note": "2p3/2 of Si in SiH3, bonded to 3 H, and to Si of the surface; its sort is unchecked against measurements", "r²SCAN": 104.48, "HSE06": 104.54, "PBEsol": 104.46}, {"member": "Ge(100)-(2×1), with one OH and one H on each dimer, and every OH on the same side of the row", "note": "2p3/2 of Si in SiH2, bonded to 2 H, and to O and Ge of the surface; its sort is unchecked against measurements", "r²SCAN": 105.62, "HSE06": 105.67, "PBEsol": 105.54}], "agreement": {"margin": 0.1, "all methods": {"on_each_member's_sign": {"agree": 3, "disagree": 0}, "on_each_pair's_order": {"agree": 3, "disagree": 0}}, "HSE06 against r²SCAN": {"on_each_member's_sign": {"agree": 3, "disagree": 0}, "on_each_pair's_order": {"agree": 3, "disagree": 0}, "mean_difference": 0.0567, "mean_absolute_difference_as_percent_of_the_mean_size": 0.1, "mean_absolute_difference_in_changes_between_members_as_percent_of_their_mean_size": 0.9}, "PBEsol against r²SCAN": {"on_each_member's_sign": {"agree": 3, "disagree": 0}, "on_each_pair's_order": {"agree": 3, "disagree": 0}, "mean_difference": -0.0367, "mean_absolute_difference_as_percent_of_the_mean_size": 0.0, "mean_absolute_difference_in_changes_between_members_as_percent_of_their_mean_size": 6.1}}}, {"quantity": "shift from free Si2H6's Si bonded to 3 H and Si, in eV", "methods_and_checks": ["Plane-wave PAW DFT in VASP 6.6.1, as the difference of total energies with and without a core hole, corrected on a surface for the hole's periodic images. Each functional takes the same structure, which r²SCAN+rVV10 in our DFT code relaxed, mostly from a learned potential's proposal. Each element's binding energies are tied to one measured line, so the functionals' agreement on their size shows little, and it's their changes between members that test them. The runs have a frozen core, and on our test molecules r²SCAN's 2p shifts of Al, Si, P and S were on average 6 to 7% larger than all-electron PySCF's, by up to 0.6 eV, and some metals' were off by as large a share or more. A small shift whose initial- and final-state parts nearly cancel can be off by a larger one. A member with unlike atoms of an element gives the sort that its note names. Unless the quantity names an element, that atom can be of another element from one member to the next, as the one that binds comes first. Outside metals each face has its own zero, its vacuum level, so a change of binding energy between faces includes that of their potentials, and spectra wouldn't show it as it stands. Members can differ in their site and coverage, and their own records have the known errors."], "members": [{"member": "Si(100)-(2×1), with one OH and one H on each dimer, and every OH on the same side of the row", "note": "2p3/2 of Si in SiH3, bonded to 3 H, and to Si of the surface; counted from free Si2H6's Si bonded to 3 H and Si; its sort is unchecked against measurements", "r²SCAN": -1.99, "HSE06": -1.95, "PBEsol": -2.04}, {"member": "Si₀.₅Ge₀.₅(100), with OH on each dimer's Si and H on its Ge, on alternate sides of the row", "note": "2p3/2 of Si in SiH3, bonded to 3 H, and to Si of the surface; counted from free Si2H6's Si bonded to 3 H and Si; its sort is unchecked against measurements", "r²SCAN": -2.1, "HSE06": -2.06, "PBEsol": -2.16}, {"member": "Ge(100)-(2×1), with one OH and one H on each dimer, and every OH on the same side of the row", "note": "2p3/2 of Si in SiH2, bonded to 2 H, and to O and Ge of the surface; counted from free Si2H6's Si bonded to 3 H and Si; its sort is unchecked against measurements", "r²SCAN": -0.96, "HSE06": -0.93, "PBEsol": -1.09}], "agreement": {"margin": 0.1, "all methods": {"on_each_member's_sign": {"agree": 3, "disagree": 0}, "on_each_pair's_order": {"agree": 3, "disagree": 0}}, "HSE06 against r²SCAN": {"on_each_member's_sign": {"agree": 3, "disagree": 0}, "on_each_pair's_order": {"agree": 3, "disagree": 0}, "mean_difference": 0.0367, "mean_absolute_difference_as_percent_of_the_mean_size": 2.2, "mean_absolute_difference_in_changes_between_members_as_percent_of_their_mean_size": 0.9}, "PBEsol against r²SCAN": {"on_each_member's_sign": {"agree": 3, "disagree": 0}, "on_each_pair's_order": {"agree": 3, "disagree": 0}, "mean_difference": -0.08, "mean_absolute_difference_as_percent_of_the_mean_size": 4.8, "mean_absolute_difference_in_changes_between_members_as_percent_of_their_mean_size": 7.0}}}, {"quantity": "shift from the substrate's own line, of a surface atom that the species has changed, in eV", "methods_and_checks": ["Plane-wave PAW DFT in VASP 6.6.1, as the difference of total energies with and without a core hole, corrected on a surface for the hole's periodic images. Each functional takes the same structure, which r²SCAN+rVV10 in our DFT code relaxed, mostly from a learned potential's proposal. Each element's binding energies are tied to one measured line, so the functionals' agreement on their size shows little, and it's their changes between members that test them. The runs have a frozen core, and on our test molecules r²SCAN's 2p shifts of Al, Si, P and S were on average 6 to 7% larger than all-electron PySCF's, by up to 0.6 eV, and some metals' were off by as large a share or more. A small shift whose initial- and final-state parts nearly cancel can be off by a larger one. A member with unlike atoms of an element gives the sort that its note names. Unless the quantity names an element, that atom can be of another element from one member to the next, as the one that binds comes first. Outside metals each face has its own zero, its vacuum level, so a change of binding energy between faces includes that of their potentials, and spectra wouldn't show it as it stands. Members can differ in their site and coverage, and their own records have the known errors."], "members": [{"member": "Si(100)-(2×1), with one OH and one H on each dimer, and every OH on the same side of the row", "note": "2p3/2 of surface Si bonded to 3 Si, and to Si of the species; its sort is unchecked against measurements", "r²SCAN": 0.14, "HSE06": 0.14, "PBEsol": 0.14}, {"member": "Si₀.₅Ge₀.₅(100), with OH on each dimer's Si and H on its Ge, on alternate sides of the row", "note": "2p3/2 of surface Si bonded to Si and 2 Ge, and to Si of the species; its sort is unchecked against measurements", "r²SCAN": 0.04, "HSE06": 0.05, "PBEsol": 0.04}, {"member": "Ge(100)-(2×1), with one OH and one H on each dimer, and every OH on the same side of the row", "note": "3d5/2 of surface Ge bonded to 3 Ge, and to Si of the species; its sort is unchecked against measurements", "r²SCAN": -0.06, "HSE06": -0.05, "PBEsol": -0.05}], "agreement": {"margin": 0.1, "all methods": {"on_each_member's_sign": {"agree": 1, "disagree": 0, "too_close_to_tell": 2}, "on_each_pair's_order": {"agree": 1, "disagree": 0, "too_close_to_tell": 2}}, "HSE06 against r²SCAN": {"on_each_member's_sign": {"agree": 1, "disagree": 0, "too_close_to_tell": 2}, "on_each_pair's_order": {"agree": 1, "disagree": 0, "too_close_to_tell": 2}, "mean_difference": 0.00667, "mean_absolute_difference_as_percent_of_the_mean_size": null, "mean_absolute_difference_in_changes_between_members_as_percent_of_their_mean_size": 5.0}, "PBEsol against r²SCAN": {"on_each_member's_sign": {"agree": 1, "disagree": 0, "too_close_to_tell": 2}, "on_each_pair's_order": {"agree": 1, "disagree": 0, "too_close_to_tell": 2}, "mean_difference": 0.00333, "mean_absolute_difference_as_percent_of_the_mean_size": null, "mean_absolute_difference_in_changes_between_members_as_percent_of_their_mean_size": 5.0}}}]}